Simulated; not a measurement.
{"formula": "Tl2MnIn2Cl6", "space_group": "C2/m", "property": "relaxed structure and formation energy", "method": {"name": "r²SCAN+U+rVV10 (U = 1.7 eV on Mn)", "program": "our DFT code", "known_error": "On oxides and halides with a U in our tests, it missed measured formation enthalpies by 0.03 eV per atom and volumes by 2% on average. Its competing phases and elements may have used any of our builds. Put on one zero, their energies agreed within 0.13 meV per atom in nine of ten, but about one magnetic run in fifty ended in another state."}, "notes": ["A learned potential took the relaxation's first steps, and DFT finished it. No distortion of lower symmetry was looked for, except any that an order of spins or orbitals brings, so the crystal may be unstable against one.", "The values with spin–orbit coupling rest on a further run, with no atom moved and the spins started along c. All the others leave it out. In our tests on six compounds, our DFT code and VASP differed by 0.01 eV per atom on average in the coupling's effect on the formation energy.", "The hull is built from a list of measured and predicted phases of these elements, in the same method. Most of those were relaxed by a learned potential and then loosely by DFT, which in a few left the potential's cell as it was.", "The energies of the metals with a U, and of O₂, F₂ and Cl₂, each have a shift that is fitted to measured formation enthalpies.", "A label such as Cl1 counts that element's sites, in the structure's order.", "The formation energy is relative to hcp Tl, Mn's fitted energy, fcc In and Cl₂'s fitted energy.", "Our list of phases has no other structure of this formula, so none was compared.", "Its gap is called direct or indirect in the zone of the magnetic cell, which is twice as large as the crystal's primitive cell and folds its bands.", "In our tests on five chlorides and bromides, the gap in r²SCAN with a U was up to 1.5 eV too narrow.", "r²SCAN+U+rVV10 can choose the wrong magnetic order, or give one to a crystal that really has none."], "structure": {"cell": {"a": 8.2, "b": 11.595, "c": 7.258, "beta": 104.96}, "sites": [["Tl", "4g", 0, 0.2017, 0], ["Mn", "2c", 0, 0, 0.5], ["In", "4h", 0, 0.3562, 0.5], ["Cl", "4i", 0.1645, 0, 0.2437], ["Cl", "8j", 0.1952, 0.1549, 0.6887]], "relaxed_in": "r²SCAN+U+rVV10 (U = 1.7 eV on Mn)", "before_relaxation": {"source": "a calculated one from the Alexandria database", "space_group": "C2/m", "cell": {"a": 8.275, "b": 11.992, "c": 7.514, "beta": 106.3}, "sites": [["Tl", "4g", 0, 0.1907, 0], ["Mn", "2c", 0, 0, 0.5], ["In", "4h", 0, 0.3513, 0.5], ["Cl", "4i", 0.1647, 0, 0.2603], ["Cl", "8j", 0.1942, 0.1525, 0.6903]]}}, "values": {"formation_energy_eV_per_atom": -1.17, "energy_above_hull_meV_per_atom": 68, "band_gap_eV": 2.05, "gap_is_direct": true, "least_direct_gap_eV": 2.05, "density_g_per_cm3": 4.51, "volume_Å3_per_atom": 30.3, "magnetic_order": "antiferromagnetic", "kind_of_order_is_decided_in_this_method": true, "net_moment_μB_per_formula_unit": 0.0, "formation_energy_with_spin_orbit_eV_per_atom": -1.135, "band_gap_with_spin_orbit_eV": 1.98, "dimensions_of_bonding": 3, "is_polar": false, "nearest_neighbours_Å": {"Mn–Cl": 2.56, "In–Cl": 2.96, "Tl–Cl": 3.03}, "neighbours": {"Tl": "6 Cl (2 at 3.03, 2 at 3.13 and 2 at 3.35 Å)", "Mn": "6 Cl at 2.56 Å [MnCl₆ octahedron]", "In": "6 Cl (2 at 2.96, 2 at 3.15 and 2 at 3.34 Å) and 1 In at 3.33 Å", "Cl1": "1 Mn at 2.56 Å, 2 Tl at 3.03 Å and 2 In at 3.34 Å", "Cl2": "1 Mn at 2.56 Å, 2 In at 2.96 and 3.15 Å and 2 Tl at 3.13 and 3.35 Å"}, "lowest_mixture_of_other_formulas": [{"formula": "TlMnCl3", "space_group": "Pnma", "share_of_atoms": 0.455, "formation_energy_eV_per_atom": -1.48, "structure_is_from": "the Materials Project"}, {"formula": "Tl3InCl6", "space_group": "P4_2/m", "share_of_atoms": 0.303, "formation_energy_eV_per_atom": -1.291, "structure_is_by_analogy": true}, {"formula": "In7Cl9", "space_group": "Pa-3", "share_of_atoms": 0.162, "formation_energy_eV_per_atom": -1.074, "structure_is_from": "the Materials Project"}, {"formula": "In", "share_of_atoms": 0.081}], "energy_above_that_mixture_meV_per_atom": 68}, "notes_on_the_results": {"notes": ["Through its 6 Cl, Tl shares edges with 3 Tl, 2 Mn and 4 In, and corners with 2 Mn and 4 In. Through its 6 Cl, Mn shares edges with 4 Tl and 6 In, and corners with 4 Tl. Through its 6 Cl, In shares edges with 4 Tl, 3 Mn and 3 In, and corners with 4 Tl.", "The spins lie 7.1 Å or more apart and hardly couple, so they would be paramagnetic at all but the lowest temperatures.", "Occupations of the d shells' natural orbitals, out of 1 for each spin, with U = 1.7 eV on Mn: Mn, majority 1.00 × 3, 0.99 × 2 and minority 0.09 × 2, 0.03, 0.02 × 2."]}, "run_times": {"relaxation_and_ground_state": ["The learned potential PET-OMat, first guess at the structure, which DFT may not use (11 atoms): 9 s on 4 vCPUs (Intel Xeon).", "Our DFT code, r²SCAN+U+rVV10 single point, 6 runs (11 atoms, spin-polarised): from 14 s (36 k-points, light settings) to 21 s (48 k-points, light settings) on 4 vCPUs (Intel Xeon), summing to 1.8 min.", "Our DFT code, r²SCAN+U+rVV10 single point, 5 runs (22 atoms, spin-polarised, light settings): from 7 s (15 k-points) to 12 s (18 k-points) on 16 vCPUs, summing to 46 s.", "Our DFT code, r²SCAN+U+rVV10 relaxation, 4 runs (spin-polarised): from 14 s (11 atoms, 24 k-points, 7 steps) to 41 s (22 atoms, 64 k-points, 2 steps) on 16 vCPUs (Intel Xeon), summing to 92 s.", "Our DFT code, r²SCAN+U+rVV10 single point with band energies, 3 runs (22 atoms, spin-polarised): from 23 s (12 k-points, bands at 9 k-points) to 47 s (64 k-points, bands at 52 k-points) on 16 vCPUs (Intel Xeon), summing to 1.7 min.", "Our DFT code, r²SCAN+U+rVV10+SOC single point with band energies (22 atoms, 12 k-points, bands at 9 k-points): 50 s on 16 vCPUs (Intel Xeon).", "Together these used 85 vCPU-minutes."]}}